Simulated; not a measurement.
{"formula": "Bi2NpO6", "space_group": "Pnnm", "property": "band gap", "method": {"name": "HSE06, without phonons or spin–orbit coupling", "program": "dft", "known_error": "We have no test on such magnets, and in our tests on four magnetic dioxides of actinides HSE06 missed the measured gap by 0.3 eV on average."}, "notes": ["The least direct gap is taken within one spin.", "Spin–orbit coupling, which is left out, splits a partly filled f shell, and may change this gap markedly.", "Coordinates of k are in the reciprocal axes of the conventional cell.", "The remaining notes are on the crystal's structure and ground state.", "A partly filled 5f shell has several states in r²SCAN, and a calculation can end in one that is up to 0.1 eV per atom above the lowest, with another gap and another ranking of the magnetic orders.", "The ground state's moments on neptunium are the spins alone, without the orbital moments that spin–orbit coupling brings. The real moments on neptunium, and their order, may be quite different, or they may vanish.", "r²SCAN puts the filled 5f levels of neptunium too high and the empty ones too low, so the real gap may be much wider than r²SCAN's, as it was by 1.5 to 2 eV in our tests of three dioxides.", "r²SCAN can choose the wrong magnetic order, or give one to a crystal that really has none."], "caution": "The crystal's structure or ground state is in some doubt; see the notes after the results.", "values": {"band_gap_eV": 2.92, "gap_type": "between opposite spins", "valence_top_at": "Γ", "conduction_bottom_at": "zone-boundary point k = (0.5, 0, 0.5)", "least_direct_gap_eV": 3.05, "least_direct_gap_at": "Γ", "band_gap_with_spin_orbit_eV": null}, "structure": {"cell": {"a": 4.968, "b": 6.054, "c": 10.138}, "sites": [["Bi", "4e", 0, 0, 0.2023], ["Np", "2c", 0, 0.5, 0], ["O", "4g", 0.211, 0.2475, 0], ["O", "8h", 0.23, 0.6586, 0.1607]], "relaxed_in": "r²SCAN", "starting_structure": "a calculated one from the Open Quantum Materials Database"}, "ground_state": {"method": "r²SCAN", "program": "dft", "energy_above_hull_meV_per_atom": 69, "band_gap_eV": 1.75, "band_gap_with_spin_orbit_eV": 1.46, "magnetic_order": "ferromagnetic", "kind_of_order_is_decided_in_this_method": false}, "notes_on_the_results": {"notes": ["The valence top is in the minority spin, and the conduction bottom in the other.", "HSE06 with spin–orbit coupling isn't set up here for magnets. The change that the coupling makes in r²SCAN would leave a gap of 2.64 eV, but what it does to this partly filled shell there needn't hold in HSE06.", "The remaining notes are on the crystal's structure and ground state.", "The crystal lies 69 meV per atom above another structure of this formula, one built by analogy with a form of Bi₂MoO₆, in space group Pca2_1.", "The magnetic order is undecided, since the lowest states are too close to rank with confidence.", "The gap depends on the order: in r²SCAN and on the same k-points, another state, with opposed spins and no net moment, has a gap that is 0.09 eV wider."]}, "run_times": {"this_property": ["HSE06 single point with band energies, 2 runs (18 atoms, 30 k-points, bands at 6 k-points, spin-polarised): 2.6 to 3.0 min each on 16 vCPUs (AMD EPYC).", "PBEsol+U single point, 2 runs (18 atoms, 8 k-points, spin-polarised): 11 to 20 s each on 4 vCPUs (Intel Xeon).", "PBEsol+U search for the lowest filling of the orbitals (18 atoms, 8 k-points, spin-polarised, light settings): 7 s on 4 vCPUs (AMD EPYC 9R45).", "Together these used 92 vCPU-minutes."]}}